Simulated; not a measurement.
{"material": "amorphous Sb₅₂Te₄₈", "family": "infrared chalcogenide glasses", "design": {"base": "Sb", "second": "Te", "second_percent": 48, "third": null, "third_percent": 0, "fourth": null, "fourth_percent": 0}, "nominal_atomic_percent": {"Sb": 52.0, "Te": 48.0}, "method": "A learned potential (a NEP) cooled 6 melts of about 100 atoms (starting temperature 1200 K) at 2.1 to 6.3 K/ps, under 0.3 GPa, and another, PET-MAD, annealed them. r²SCAN+rVV10 then relaxed each glass's atoms and volume at 0 K. The melts were cooled under a load, which was chosen to bring six trial glasses near their measured densities. So fast a quench leaves more disorder than a real glass has, and the composition may really crystallise or unmix. The cells were relaxed in r²SCAN+rVV10 at one k-point, without spin, first by VASP and then more tightly by our DFT code, which moved a cell's atoms by up to 1.37 Å. The density, the neighbours, the spectrum and HSE06's levels are our DFT code's, of the cells as it left them. The moduli, the formation energy and any dielectric constant are VASP's, of the cells as VASP had left them. A cell counts as relaxed if no force is over 0.15 eV/Å. A learned potential proposes how the ions follow a strain or a field, and directions in which it slides are pinned. That can leave one cell's modulus a fifth too high. The moduli are Voigt's averages, an upper bound. Neighbours are counted within 0.4 Å of the sum of their covalent radii but not across four-membered rings, and their means are over the atoms. The mean bond length averages each kind of bond's median. The formation energy is from the elements' crystals and molecules, whose runs had their own cutoff and k-meshes, with no correction. The electrons' responses are plain r²SCAN's. The spectrum is our DFT code's, of independent electrons on a 2×2×2 mesh, with the empty bands raised by HSE06's shift. Tauc's line is fitted where α is 100,000 to 400,000 per cm. The index is at 1550 nm, from that spectrum alone. The index leaves out the defects' absorption, below the Tauc gap or under 0.25 eV in r²SCAN. A nearly gapless cell's index can be a fifth from the others'. The gap between a cell's HSE06 levels is left out where its gap at Γ in r²SCAN+rVV10 is under 0.25 eV, as such a cell may have a lower state with spin. In plain r²SCAN the mean gap of the cells whose HSE06 gaps are given is 0.45 eV at Γ, but 0.20 eV on the spectrum's mesh, so a gap at Γ can overstate a cell's band gap.", "check_against_measurements": {"summary": "Against measurements on chalcogenide films and glasses, this method's mean error, and its root-mean-square error in a change, were: density 3% low and 4% (32 cases, and 1 with no value); Young's modulus 14% low and 20% (32 cases); index 7% high and 11% (18 cases); dielectric constant κ 4% high and 24% (8 cases, and 2 with no value); Tauc gap 22% low and 29% (27 cases). Over amorphous materials of all sorts, they were 1% high and 2% for 50 bond lengths, and 1% high and 13% for 53 coordination numbers. Between like materials the Tauc gap did no better than predicting no change. There were too few cases to judge dielectric constant κ. No formation energy or thermal conductivity was compared. The check didn't have our DFT code's relaxation, spectra and levels, so the errors with those are untested.", "properties": {"density": {"bar": "met", "least_change_taken_as_resolved": "10%"}, "Young's modulus": {"bar": "missed, with an error in a change of 20%, against a bar of 13% and 44% for predicting no change", "least_change_taken_as_resolved": "22%"}, "refractive index": {"bar": "missed, with an error in a change of 11%, against a bar of 3.5% and 22% for predicting no change", "least_change_taken_as_resolved": "13%"}, "mean bond length": {"bar": "missed, with an error in a change of 2.7% among films, against a bar of 2% and 22% for predicting no change", "least_change_taken_as_resolved": "4%"}, "mean coordination number": {"bar": "missed, with an error in a change of 13% (15% among films), against a bar of 10% and 69% for predicting no change", "least_change_taken_as_resolved": "17%"}}, "failed": {"Tauc gap, between like materials": "an error in a change of 29%, against a bar of 9% and 24% for predicting no change"}}, "density_g_per_cm3": {"mean": 5.972, "standard_error": 0.043, "cells": 6}, "youngs_modulus_gpa": null, "refractive_index": {"mean": 5.414, "standard_error": 0.102, "cells": 6}, "tauc_gap_ev": {"mean": 0.433, "standard_error": 0.062, "cells": 6}, "mean_coordination": {"mean": 2.723, "standard_error": 0.028, "cells": 6}, "mean_bond_length_angstrom": {"mean": 2.895, "standard_error": 0.003, "cells": 6}, "formation_energy_ev_per_atom": {"mean": 0.03, "standard_error": 0.003, "cells": 6}, "reuss_lower_bound_on_youngs_modulus_gpa": null, "neighbours": {"Sb": {"Sb": {"number": 1.25, "median_distance_angstrom": 2.922}, "Te": {"number": 1.968, "median_distance_angstrom": 2.887}}, "Te": {"Sb": {"number": 2.132, "median_distance_angstrom": 2.887}, "Te": {"number": 0.056, "median_distance_angstrom": 2.899}}}, "spectrum": {"note": "Near and below the gap it includes the defect states that so fast a quench leaves. There one cell's transition can dominate, and so coarse a mesh can exaggerate it. Points that those lowest transitions dominate are left out.", "photon_energy_ev": [0.9, 1.4, 1.9, 2.4, 2.9, 3.4], "epsilon_2": [12.256, 19.588, 24.549, 25.208, 21.61, 17.303]}, "each_cells_hse06_gap_between_levels_at_gamma_ev": [null, 0.54, 0.578, 0.471, 0.757, 0.846], "hse06_shift_of_the_spectrum_ev": 0.222, "each_cells_refractive_index": [5.717, 5.21, 5.571, 5.48, 5.031, 5.517], "notes_on_the_results": {"why_null": "Values of youngs_modulus_gpa and reuss_lower_bound_on_youngs_modulus_gpa that aren't known to be sound are left out.", "remarks": ["6 of the 6 melts showed Bragg peaks at first, and ended amorphous only when cooled again, faster.", "Cell 1 gave no response to a field. As VASP had left it, its gap in r²SCAN is under 0.25 eV, which is too narrow for a finite field.", "Cell 2 gave no response to a field. As VASP had left it, its Born charges missed their sum rule by over 0.1 e an atom, as a stalled run's can, and it is left out.", "Cell 3 gave no response to a field. As VASP had left it, its gap in r²SCAN is under 0.25 eV, which is too narrow for a finite field.", "Cell 4 gave no response to a field. As VASP had left it, its gap in r²SCAN is under 0.25 eV, which is too narrow for a finite field.", "Cell 4 gave no elastic constants. They came out unstable, which this method's noise can cause.", "HSE06's highest filled and lowest empty levels at Γ may be a defect's.", "HSE06's shift is how much further apart it puts the six levels on each side of the gap, on average, than r²SCAN does.", "Tauc's line is fitted to the cells' mean r²SCAN spectrum of independent electrons, raised by HSE06's shift, where α is 100,000 to 400,000 cm⁻¹.", "The cells that have a spectrum have a mean density of 5.972 g/cm³.", "These cells' mean spectrum absorbs at the index's wavelength (α is about 80,000 cm⁻¹), so that figure is the real part."]}, "run_times": ["melt and quench on a learned NEP in LAMMPS, and an anneal on PET-MAD-S 1.6, 6 runs (100 atoms): 1,256 to 1,446 s each on 4 vCPUs (AMD EPYC, Intel Xeon).", "r²SCAN+rVV10 relaxation in our DFT code, 6 runs (100 atoms): 59 to 474 s each on 8 vCPUs (AMD EPYC, Intel Xeon).", "r²SCAN optical spectrum and HSE06 levels in our DFT code, 6 runs (100 atoms): 127 to 314 s each on 16 vCPUs (AMD EPYC, Intel Xeon)."]}